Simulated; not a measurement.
{"formula": "TlAgIn2Cl8", "space_group": "R-3", "property": "band gap", "method": {"name": "HSE06, without phonons or spin–orbit coupling, but for the values that name the coupling", "program": "dft"}, "notes": ["The change that spin–orbit coupling makes to the gap is from HSE06 made self-consistent with it.", "In our tests on five halides of Tl or Pb, HSE06's gap with the coupling was 0.4 to 1.0 eV narrower than the measured one.", "Coordinates of k are in the reciprocal axes of the conventional cell."], "structure": {"cell": {"a": 6.502, "c": 26.784}, "sites": [["Tl", "3a", 0, 0, 0], ["Ag", "3b", 0, 0, 0.5], ["In", "6c", 0, 0, 0.2488], ["Cl", "6c", 0, 0, 0.3374], ["Cl", "18f", 0.0043, 0.3072, 0.109]], "relaxed_in": "r²SCAN+rVV10", "starting_structure": "a calculated one from the Alexandria database"}, "values": {"band_gap_eV": 4.03, "gap_type": "direct", "valence_top_at": "Γ", "conduction_bottom_at": "Γ", "least_direct_gap_eV": 4.03, "band_gap_with_spin_orbit_eV": 4.01, "least_direct_gap_with_spin_orbit_eV": 4.01}, "ground_state": {"method": "r²SCAN+rVV10", "program": "dft", "energy_above_hull_meV_per_atom": 64, "band_gap_eV": 2.97, "band_gap_with_spin_orbit_eV": 2.94, "magnetic_order": "none"}, "notes_on_the_results": {"notes": ["The valence bands are as high at the zone-boundary point k = (0, 0.5, 1), to within 0.01 eV."], "on_the_method": {"known_error": "In our tests on ten ionic halides to which it gave 4 to 6 eV, HSE06 was 1.1 to 2.6 eV narrower than the measured band gap."}}, "run_times": {"this_property": ["HSE06 single point, 2 runs (12 atoms): 13 s (16 k-points) and 20 s (32 k-points) on 16 vCPUs (Intel Xeon).", "HSE06+SOC single point (12 atoms, 16 k-points): 1.8 min on 16 vCPUs (Intel Xeon).", "Together these used 38 vCPU-minutes."]}}